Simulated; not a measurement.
{"formula": "Sc6GeS4", "space_group": "Cmcm", "property": "band gap", "method": {"name": "HSE06, without phonons or spin–orbit coupling", "program": "dft", "known_error": "In our tests HSE06 closed several narrow gaps, of up to 0.3 eV, and an optical one of 0.75 eV. A zero can also be false where the real crystal has a lower symmetry."}, "notes": ["The calculation keeps the crystal's symmetry, so it could miss a gap that needs orbitals or charges to order, or atoms to pair."], "values": {"band_gap_eV": 0.0}, "structure": {"cell": {"a": 3.714, "b": 12.057, "c": 18.427}, "sites": [["Sc", "4a", 0, 0, 0], ["Sc", "4c", 0, 0.1688, 0.25], ["Sc", "8f", 0, 0.273, 0.5862], ["Sc", "8f", 0, 0.4529, 0.1656], ["Ge", "4c", 0, 0.8327, 0.25], ["S", "8f", 0, 0.0899, 0.125], ["S", "8f", 0, 0.3618, 0.0417]], "relaxed_in": "r²SCAN", "starting_structure": "a calculated one from the Alexandria database"}, "ground_state": {"method": "r²SCAN", "program": "dft", "energy_above_hull_meV_per_atom": 14, "band_gap_eV": 0.0, "magnetic_order": "none"}, "run_times": {"this_property": ["HSE06 single point with band energies (22 atoms, 54 k-points, bands at 14 k-points): 7.4 min on 32 vCPUs (AMD EPYC)."]}}